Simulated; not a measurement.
{"formula": "RbMn(CO3)2", "space_group": "P-1", "property": "relaxed structure and formation energy", "method": {"name": "r²SCAN+U (U = 1.7 eV on Mn)", "program": "dft", "known_error": "On oxides and halides with a U in our tests, it missed measured formation enthalpies by 0.03 eV per atom and volumes by 1% on average. Its competing phases and elements may have used any of our builds. Put on one zero, their energies agreed within 0.13 meV per atom in nine of ten, but about one magnetic run in fifty ended in another state."}, "notes": ["A learned potential took the relaxation's first steps, and DFT finished it. No distortion of lower symmetry was looked for, except any that an order of spins or orbitals brings, so the crystal may be unstable against one.", "The hull is built from a list of measured and predicted phases of these elements, in the same method. Most of those were relaxed by a learned potential and then loosely by DFT, which in a few left the potential's cell as it was.", "The energies of the metals with a U, and of O₂, F₂ and Cl₂, each have a shift that is fitted to measured formation enthalpies.", "A label such as O1 counts that element's sites, in the structure's order.", "The formation energy is relative to bcc Rb, Mn's fitted energy, graphite and O₂'s fitted energy.", "Its gap is called direct or indirect in the zone of the magnetic cell, which is twice as large as the crystal's primitive cell and folds its bands.", "In our tests on oxides, the gap in r²SCAN with a U missed measured ones by 0.5 eV on average, and was about as often too wide as too narrow.", "r²SCAN+U can choose the wrong magnetic order, or give one to a crystal that really has none."], "caution": "Some of these results are doubtful; see the notes after them.", "values": {"formation_energy_eV_per_atom": -1.81, "energy_above_hull_meV_per_atom": 0, "band_gap_eV": 1.54, "gap_is_direct": false, "least_direct_gap_eV": 1.61, "density_g_per_cm3": 3.29, "volume_Å3_per_atom": 13.14, "magnetic_order": "antiferromagnetic", "kind_of_order_is_decided_in_this_method": true, "net_moment_μB_per_formula_unit": 0.0, "dimensions_of_bonding": 3, "is_polar": false, "nearest_neighbours_Å": {"C–O": 1.26, "Mn–O": 1.94, "Rb–O": 2.86}, "neighbours": {"Rb": "8 O (4 at 2.86, 2 at 2.87 and 2 at 3.31 Å) [2 more O at 3.60 Å]", "Mn": "6 O (4 at 1.94 and 2 at 2.23 Å) [MnO₆ octahedron, uneven bonds]", "C": "3 O (1 at 1.26 and 2 at 1.30 Å)", "O1": "1 C at 1.30 Å, 1 Mn at 1.94 Å (C–O–Mn 129°) and 1 Rb at 2.87 Å", "O2": "1 C at 1.30 Å, 1 Mn at 1.94 Å (C–O–Mn 131°) and 1 Rb at 2.86 Å", "O3": "1 C at 1.26 Å, 1 Mn at 2.23 Å (C–O–Mn 129°) and 2 Rb at 2.86 and 3.31 Å"}, "shortest_distances_of_other_pairs_Å": {"Rb–C": 3.41}, "lowest_mixture_of_other_formulas": [{"formula": "Rb2C2O5", "space_group": "P2_1", "share_of_atoms": 0.409, "formation_energy_eV_per_atom": -1.837, "structure_is_from": "our own calculations"}, {"formula": "MnCO3", "space_group": "R-3c", "share_of_atoms": 0.227, "formation_energy_eV_per_atom": -1.855, "structure_is_from": "the Materials Project"}, {"formula": "CO2", "space_group": "Pa-3", "share_of_atoms": 0.191, "formation_energy_eV_per_atom": -1.463, "structure_is_from": "the Materials Project"}, {"formula": "RbMn6O12", "space_group": "P-1", "share_of_atoms": 0.173, "formation_energy_eV_per_atom": -1.944, "structure_is_from": "the Materials Project"}], "energy_above_that_mixture_meV_per_atom": -22}, "structure": {"cell": {"a": 4.705, "b": 4.919, "c": 6.917, "alpha": 92.51, "beta": 107.42, "gamma": 118.16}, "sites": [["Rb", "1a", 0, 0, 0], ["Mn", "1g", 0, 0.5, 0.5], ["C", "2i", 0.449, 0.2416, 0.6753], ["O", "2i", 0.2066, 0.2975, 0.6798], ["O", "2i", 0.2696, 0.5244, 0.331], ["O", "2i", 0.4165, 0.9764, 0.6953]], "relaxed_in": "r²SCAN+U (U = 1.7 eV on Mn)", "before_relaxation": {"source": "a guess, made by putting other elements into another crystal's structure, and relaxing or resizing it with learned potentials", "space_group": "P-1", "cell": {"a": 4.707, "b": 4.929, "c": 6.933, "alpha": 91.91, "beta": 108.51, "gamma": 118.41}, "sites": [["Rb", "1a", 0, 0, 0], ["Mn", "1g", 0, 0.5, 0.5], ["C", "2i", 0.453, 0.2454, 0.6757], ["O", "2i", 0.2158, 0.3075, 0.6836], ["O", "2i", 0.2622, 0.5221, 0.3309], ["O", "2i", 0.4137, 0.9766, 0.6925]]}}, "notes_on_the_results": {"notes": ["Through its 6 O, Mn shares corners with 6 C. Through its 3 O, C shares corners with 3 Mn. That count leaves out Rb.", "Learned potentials relaxed some other structures of this formula and put them higher, and DFT didn't calculate them, so one may still be lower. The nearest is in space group R-3, and is estimated to lie about 20 meV per atom higher.", "The relaxed crystal is itself among the listed phases, one built by analogy with a form of LiMnC₂O₆.", "Occupations of the d shells' natural orbitals, out of 1 for each spin, with U = 1.7 eV on Mn: Mn, majority 1.00, 0.99 × 2, 0.98, 0.46 and minority 0.23, 0.13, 0.08, 0.06, 0.04.", "The electrons with a U may settle in several states, and this is the lowest that a search found in this cell."]}, "run_times": {"relaxation_and_ground_state": ["The learned potential PET-OMat, first guess at the structure, which DFT may not use (10 atoms): 10 s on 4 vCPUs (AMD EPYC).", "r²SCAN+U single point, 11 runs (spin-polarised): from 11 s (20 atoms, 24 k-points, light settings) to 24 s (10 atoms, 80 k-points) on 4 vCPUs (Intel Xeon), summing to 3.0 min.", "r²SCAN+U single point, 10 runs (spin-polarised): from 4 s (20 atoms, 30 k-points, light settings) to 28 s (20 atoms, 160 k-points) on 16 vCPUs, summing to 2.0 min.", "r²SCAN+U search for the lowest filling of the orbitals, 2 runs (spin-polarised, light settings): 11 s (10 atoms, 18 k-points) and 11 s (20 atoms, 12 k-points) on 4 vCPUs (Intel Xeon).", "r²SCAN+U relaxation (10 atoms, 80 k-points, spin-polarised, 8 steps): 8 s on 16 vCPUs (AMD EPYC).", "r²SCAN+U single point with band energies, 3 runs (20 atoms, 160 k-points, spin-polarised): from 28 s (bands at 15 k-points) to 53 s (bands at 59 k-points) on 16 vCPUs (Intel Xeon), summing to 2.0 min.", "Together these used 82 vCPU-minutes."]}}